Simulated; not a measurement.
{"guest": "Pt", "face": "CoSi(100)", "about": "Pt in place of Si, from the face inwards. That bears on whether it gathers at the face of a growing film of CoSi, or is buried in it. The face was cut from the crystal with a = 4.42 Å, with Co and Si outermost. In r²SCAN+rVV10 a thinner clean slab has a lower magnetic state, which isn't used.", "method": "Plane-wave PAW DFT in VASP 6.6.1, with its usual datasets at 450 eV. rev-vdW-DF2 made the structures, from the proposals of the learned potential PET-MAD. RPBE, BEEF-vdW and r²SCAN+rVV10 are single points on those, with all lengths scaled to each one's own lattice. The face is an ideal one, in a small cell with no other defect, and energies are electronic unless they say otherwise. The slab is Co40Si40, 9.7 Å thick with its lowest 24 atoms held, in a cell of 0.78 nm² by 23.3 Å. Its k-mesh is 3×3 for structures and 4×4 shifted for energies, which are extrapolated from a Gaussian smearing of 0.2 eV, and have a dipole correction. The slab's runs have no spin, and each state was tested for a magnet from one start in rev-vdW-DF2. Against rev-vdW-DF2's, lengths are +0.9% in RPBE, +0.3% in BEEF-vdW, -0.9% in r²SCAN+rVV10. The guest is counted from solid Pt, and the atom that it replaces from solid Si, which needn't be in equilibrium with this compound.", "search": "One Si atom was replaced in each of 4 of its planes. At each site, PET-MAD relaxed 32 starts up to 1.5 Å off the site, and DFT the lowest one or two that stayed within 2.4 Å of it and left the other atoms on theirs. Any structure in which whole planes of the film had slid was set aside, even if lower, since these values are for the unfaulted film. The guest may be lower between the atoms, on top of the face, or where a neighbour has filled the site, none of which is sought here, and nor is any barrier.", "known_errors": ["Our check against measurements, mostly quoted ones, had only lone atoms in pure metals, with no halogen and only two on a lattice site. It added the interstitials' zero-point energies. For the deepest H's energy against the enthalpy of solution in the bulk, in 14 cases (H), rev-vdW-DF2 was off by a mean 0.11 eV (24% of their mean size), and by 21% in the changes between them, which met our mark. The first figure is 42% in RPBE, 52% in BEEF-vdW and 23% in r²SCAN+rVV10. For the face's state against the deepest, beside the enthalpy of segregation, in 15 cases (C, S, Si and H), rev-vdW-DF2 was off by a mean 0.29 eV (23% of their mean size), and by 56% in the changes between them, which missed our mark. The first figure is 25% in RPBE, 25% in BEEF-vdW and 30% in r²SCAN+rVV10. Those on a lattice site were off by 0.70 eV (50%) and 0.75 eV (79%), against measurements that we had marked beforehand as weak.", "In random samples, the differences between a case's states and tops moved by a mean 0.01 eV (1% of their mean size) and at most 0.10 eV, in 174 cases, with two more k-points each way in rev-vdW-DF2. Lone atoms' formation energies then moved by a mean 0.01 eV (1% of their mean size) and at most 0.14 eV, in 171 cases. The Bader charges' grid wasn't tested.", "Our DFT code, a second code with its own datasets, differed on the energies between states and tops by a mean 0.02 eV (1% of their mean size) and at most 0.14 eV, in 122 cases, and in r²SCAN+rVV10 by a mean 0.02 eV (1% of their mean size) and at most 0.15 eV, in 122 cases. It didn't repeat the formation energies.", "On lattice sites, a larger slab moved those differences in rev-vdW-DF2 by a mean 0.11 eV (13% of their mean size) and at most 0.53 eV, in 18 cases, and the formation energies by a mean 0.09 eV (5% of their mean size) and at most 0.59 eV, in 20 cases.", "Between the atoms, a larger slab moved those differences in rev-vdW-DF2 by a mean 0.08 eV (4% of their mean size) and at most 0.37 eV, in 9 cases, and the formation energies by a mean 0.05 eV (4% of their mean size) and at most 0.20 eV, in 9 cases.", "With three times the starts, on the same potential, 1 of 119 states and 1 of 15 tops were new or over 0.05 eV lower."], "sites": [{"site_under_the_outermost_atoms_Å": 0.0, "the_guest_lies": "in the site", "formation_energy_eV": {"rev-vdW-DF2": 1.41, "RPBE": 1.21, "BEEF-vdW": 1.26, "r²SCAN+rVV10": 1.55, "range": "0.34 eV, 25% of their mean size", "signs": "agree"}, "energy_over_that_at_4.4_Å_eV": {"rev-vdW-DF2": -0.71, "RPBE": -0.85, "BEEF-vdW": -0.96, "r²SCAN+rVV10": -0.85, "range": "0.25 eV, 30% of their mean size", "signs": "agree"}, "in_rev-vdW-DF2": {"move_off_the_site_Å": 0.29, "height_over_the_clean_face's_outermost_atoms_Å": 0.22, "nearest_neighbours_Å": {"Co": [2.46, 2.5, 2.5, 2.59, 2.6], "Si": [2.59, 2.66, 2.83]}, "bader_charge_e": -0.59, "largest_move_of_a_film_atom_Å": 0.15, "it_and_its_neighbours_Å": "Pt 0.00 0.00 0.22; Co -1.01 2.23 -0.06; Co 2.22 -0.01 -0.91; Co -1.03 -2.25 -0.10; Si 1.24 2.12 -0.59; Co -2.36 -0.05 -0.85; Co -0.10 -0.96 -2.19; Si 1.22 -2.22 -0.61; Si -0.93 1.27 -2.12"}}, {"site_under_the_outermost_atoms_Å": 0.6, "the_guest_lies": "in the site", "formation_energy_eV": {"rev-vdW-DF2": 1.52, "RPBE": 1.39, "BEEF-vdW": 1.48, "r²SCAN+rVV10": 1.73, "range": "0.34 eV, 22% of their mean size", "signs": "agree"}, "energy_over_that_at_4.4_Å_eV": {"rev-vdW-DF2": -0.6, "RPBE": -0.67, "BEEF-vdW": -0.74, "r²SCAN+rVV10": -0.68, "range": "0.14 eV, 21% of their mean size", "signs": "agree"}, "in_rev-vdW-DF2": {"move_off_the_site_Å": 0.13, "height_over_the_clean_face's_outermost_atoms_Å": -0.52, "nearest_neighbours_Å": {"Co": [2.4, 2.41, 2.48, 2.53, 2.59, 2.69], "Si": [2.57, 2.67, 2.82, 2.83, 2.92]}, "bader_charge_e": -0.65, "largest_move_of_a_film_atom_Å": 0.18, "it_and_its_neighbours_Å": "Pt 0.00 0.00 -0.52; Co -2.35 0.09 -0.03; Co 2.34 0.08 0.02; Co 0.92 -2.28 -0.81; Co 0.91 2.33 -0.87; Si -1.37 -2.11 0.00; Co -1.37 1.41 -2.22; Si -1.35 2.25 -0.04; Co -0.03 -0.86 -3.07; Si -2.16 -0.79 -2.15; Si 2.20 -0.80 -2.11; Si 0.83 1.39 -2.96"}}, {"site_under_the_outermost_atoms_Å": 3.0, "the_guest_lies": "in the site", "formation_energy_eV": {"rev-vdW-DF2": 2.05, "RPBE": 1.98, "BEEF-vdW": 2.14, "r²SCAN+rVV10": 2.33, "range": "0.35 eV, 16% of their mean size", "signs": "agree"}, "energy_over_that_at_4.4_Å_eV": {"rev-vdW-DF2": -0.07, "RPBE": -0.07, "BEEF-vdW": -0.08, "r²SCAN+rVV10": -0.08, "range": "0.01 eV, of values near zero", "signs": "agree"}, "in_rev-vdW-DF2": {"move_off_the_site_Å": 0.06, "height_over_the_clean_face's_outermost_atoms_Å": -2.93, "nearest_neighbours_Å": {"Co": [2.49, 2.52, 2.55, 2.55, 2.55, 2.56, 2.59], "Si": [2.59, 2.63, 2.67, 2.68, 2.69, 2.7]}, "bader_charge_e": -0.81, "largest_move_of_a_film_atom_Å": 0.34, "it_and_its_neighbours_Å": "Pt 0.00 0.00 -2.93; Co -2.33 0.07 -2.06; Co -0.97 2.33 -2.92; Co -0.13 1.00 -0.59; Co 1.45 -1.43 -4.46; Co 2.40 -0.01 -2.08; Co -0.97 -2.37 -3.04; Si 1.34 -2.10 -2.21; Co 0.07 0.92 -5.35; Si 1.30 2.15 -2.14; Si -2.13 0.83 -4.31; Si -0.86 -1.27 -0.73; Si 2.15 0.78 -4.34; Si -0.77 -1.36 -5.12"}}, {"site_under_the_outermost_atoms_Å": 4.4, "the_guest_lies": "in the site", "formation_energy_eV": {"rev-vdW-DF2": 2.12, "RPBE": 2.06, "BEEF-vdW": 2.22, "r²SCAN+rVV10": 2.41, "range": "0.35 eV, 16% of their mean size", "signs": "agree"}, "in_rev-vdW-DF2": {"move_off_the_site_Å": 0.07, "height_over_the_clean_face's_outermost_atoms_Å": -4.35, "nearest_neighbours_Å": {"Co": [2.52, 2.52, 2.52, 2.54, 2.55, 2.56, 2.57], "Si": [2.62, 2.64, 2.66, 2.67, 2.67, 2.68]}, "bader_charge_e": -0.82, "largest_move_of_a_film_atom_Å": 0.3, "it_and_its_neighbours_Å": "Pt 0.00 0.00 -4.35; Co -2.34 -0.01 -5.29; Co -0.94 -2.34 -4.36; Co 0.00 -0.97 -6.68; Co 1.45 1.46 -2.86; Co -0.95 2.37 -4.29; Co 2.38 0.04 -5.30; Co 0.10 -0.93 -1.96; Si 1.34 2.11 -5.12; Si -2.12 -0.82 -3.02; Si 1.32 -2.16 -5.16; Si -0.76 1.36 -2.19; Si -0.83 1.30 -6.53; Si 2.15 -0.78 -2.96"}}], "doubts": ["Some of these results are doubtful; see the notes after them."], "notes_on_the_results": {"doubts": ["The clean slab may be a magnet, as its test with spin gave no usable energy."]}, "run_times": ["rev-vdW-DF2 single points on a crystal at several volumes in VASP, 3 runs (1 to 8 atoms): 353 to 525 s each on 16 vCPUs (AMD EPYC, Intel Xeon).", "RPBE single points on a crystal at several volumes in VASP, 3 runs (1 to 8 atoms): 21 to 93 s each on 16 vCPUs (AMD EPYC).", "BEEF-vdW single points on a crystal at several volumes in VASP, 3 runs (1 to 8 atoms): 395 to 598 s each on 16 vCPUs (AMD EPYC).", "r²SCAN+rVV10 single points on a crystal at several volumes in VASP, 3 runs (1 to 8 atoms): 132 to 367 s each on 16 vCPUs (AMD EPYC).", "a search with the learned potential PET-MAD, 5 runs (80 atoms): 58 to 114 s each on 16 vCPUs (AMD EPYC, Intel Xeon).", "rev-vdW-DF2 relaxation of a slab in VASP, with the learned potential PET-MAD choosing the steps, 6 runs (80 atoms): 674 to 1,248 s each on 16 vCPUs (AMD EPYC, Intel Xeon).", "rev-vdW-DF2 single point on a slab in VASP, with Bader's charges by critic2, 5 runs (80 atoms): 610 to 967 s each on 16 vCPUs (AMD EPYC, Intel Xeon).", "RPBE, BEEF-vdW and r²SCAN+rVV10 single points on a slab in VASP, 5 runs (80 atoms): 2,099 to 5,282 s each on 16 vCPUs (AMD EPYC, Intel Xeon).", "rev-vdW-DF2 test for spin in VASP, 5 runs (80 atoms): 3,087 to 16,871 s each on 16 vCPUs (AMD EPYC)."]}